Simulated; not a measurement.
{"series": "the dangling bond left at site 156 in a stack of Si₃N₄ on the polar faces of Al₀.₂₅Ga₀.₇₅N, and in stacks of the same bonding, by the channel's share of Al", "what_changes": "the channel's share of Al", "about": "These values are gathered from the members' own records, and the series may have further members that aren't given here. A pair of members is compared in the methods that have both. The methods disagree on it if two put it in opposite orders, each by more than any stated margin, and it's otherwise too close to tell if one is within that margin. Signs are counted likewise. A percentage is null where the mean size is within the margin. Agreement between methods doesn't show that they're right.", "quantities": [{"quantity": "the formation energy of charge −1, in eV, from the site with its H, with atoms exchanged with their elements and the Fermi level at the valence edge that each member names", "methods_and_checks": ["Plane-wave PAW DFT, with waves that fade out about a cutoff of 510 eV and end at 561, the one k-point (¼, ¼, ¼) and 0.01 eV of Gaussian smearing. The meta-GGA r²SCAN and the screened hybrid HSE06 each relaxed all the atoms, at a fixed lattice. Each cell is a periodic stack of 200 to 350 atoms or so, and a charge's images are corrected for in a model of layered dielectrics. Each charge has the lowest form that a search found near that site with the charge kept at the defect. Where a level lies outside the stack's gap, one of its charges is only metastable, and may lie several eV over a form that gives its carrier to the bands. A layer's band edges are calculated apart, in the same functional on a k-mesh, and lined up by the potential at its inner atoms. They are the bulk material's, and lack a thin layer's confinement, though a monolayer's are those of the lone sheet. A crystal's have r²SCAN's shift from spin–orbit coupling, which nothing else has, and a glass's lie in the tails of its bands. Against 10 measured levels of dangling bonds at Si and SiC under SiO₂, HSE06 was 0.58 eV off on average (28% of the gap). That failed our check, as it did no better between like cases than predicting no change. On Si its +1/0 levels were on average 0.31 eV too low (28%), and its 0/−1 levels 0.13 eV too high (12%). On SiC those of a C adatom over a second-layer C, which may not be the measured centre, were 2.01 eV too high (62%). On the hollow site, which was tried afterwards, its +1/0 level was 0.43 eV too low (13%), and its 0/−1 level 0.92 eV too high (28%). Against 46 measured levels of main-group defects in bulk crystals, placed in the middle of such stacks' channels, HSE06 gave a value for 43, and was 0.13 eV off on average (7% of the gap). That missed our marks, but beat predicting no change between like cases. Against 24 measured levels of transition metals placed likewise, HSE06 was 0.18 eV off on average (13% of the gap). That passed our check. Against 9 measured levels in insulators, which are less surely assigned, HSE06 gave a value for 7, and was 0.54 eV off on average (8% of the insulator's calculated gap), mostly too low. That missed our marks, but beat predicting no change between like cases. Against 36 measured valence offsets at insulators, HSE06 was 0.73 eV off on average (36% of their size), mostly too low. That missed our marks, but beat predicting no change between like cases. HSE06's isotropic hyperfine couplings were a median of 22% from 9 measured ones. That missed our marks, but beat predicting no change between like cases."], "members": [{"member": "0%: a dangling bond on N, backed by two Si and one Ga, 1.3 Å into the amorphous Si₃N₄ from interface 1, the Ga face, (0001), of GaN under Si₃N₄ (at H156), from the valence edge of GaN", "HSE06": 3.3, "HISS": 3.78, "r²SCAN": 2.65}, {"member": "25%: a dangling bond on N, backed by two Si and one Ga, 1.3 Å into the amorphous Si₃N₄ from interface 1, the metal face, (0001), of Al₀.₂₅Ga₀.₇₅N under Si₃N₄ (at H156), from the valence edge of Al₀.₂₅Ga₀.₇₅N", "HSE06": 3.48, "HISS": 3.98, "r²SCAN": 2.84}], "agreement": {"margin": 0.05, "all methods": {"on_each_member's_sign": {"agree": 2, "disagree": 0}, "on_each_pair's_order": {"agree": 1, "disagree": 0}}, "HISS against HSE06": {"on_each_member's_sign": {"agree": 2, "disagree": 0}, "on_each_pair's_order": {"agree": 1, "disagree": 0}, "mean_difference": 0.49, "mean_absolute_difference_as_percent_of_the_mean_size": 14.5, "mean_absolute_difference_in_changes_between_members_as_percent_of_their_mean_size": 11.1}, "r²SCAN against HSE06": {"on_each_member's_sign": {"agree": 2, "disagree": 0}, "on_each_pair's_order": {"agree": 1, "disagree": 0}, "mean_difference": -0.645, "mean_absolute_difference_as_percent_of_the_mean_size": 19.0, "mean_absolute_difference_in_changes_between_members_as_percent_of_their_mean_size": 5.6}}}]}